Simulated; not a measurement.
{"formula": "LiBaUN3", "space_group": "P2_1/m", "property": "spin–orbit splittings at the band edges", "method": {"name": "r²SCAN with spin–orbit coupling", "program": "dft", "known_error": "In our tests on 11 semiconductors with no atom heavier than tellurium, r²SCAN's split-off energies were typically 5% under the measured ones (in Carrier and Wei, arXiv:cond-mat/0403409), while its gaps are usually too narrow, and its spin splittings have had only one test against measurement (Sakano et al., arXiv:1205.3005)."}, "notes": ["The bands, and so the gap, were made self-consistent with spin–orbit coupling, with no atom moved.", "The crystal has an inversion, which with time reversal keeps every level twofold, so no band's spins are split.", "Coordinates of k are in the reciprocal axes of the conventional cell.", "The remaining notes are on the crystal's structure and ground state.", "In our tests against measurement, r²SCAN bound U₂N₃ too strongly, by 0.12 to 0.15 eV per atom, though it had UN's formation energy right.", "The gap in r²SCAN is typically 20 to 30% too narrow, by our tests.", "With spin–orbit coupling a gap in r²SCAN is usually too narrow, so it needn't be nearer the real one than the gap without."], "structure": {"cell": {"a": 7.413, "b": 3.633, "c": 7.481, "beta": 107.86}, "sites": [["Li", "2e", 0.0922, 0.25, 0.0731], ["Ba", "2e", 0.7529, 0.25, 0.2095], ["U", "2e", 0.6587, 0.25, 0.6812], ["N", "2e", 0.3676, 0.25, 0.1514], ["N", "2e", 0.3701, 0.25, 0.5406], ["N", "2e", 0.9366, 0.25, 0.8028]], "relaxed_in": "r²SCAN", "starting_structure": "a calculated one from the Alexandria database"}, "values": {"r²SCAN_gap_without_the_coupling_eV": 1.15, "r²SCAN_gap_with_the_coupling_eV": 0.99, "valence_top_at": "near k = (0.5, 0.06, −0.49)", "conduction_bottom_at": "zone-boundary point k = (0.5, 0, −0.5)", "valence_spin_splitting_meV": 0, "valence_spin_splitting_coefficient_α_eV_Å": 0, "conduction_spin_splitting_meV": 0, "conduction_spin_splitting_coefficient_α_eV_Å": 0}, "ground_state": {"method": "r²SCAN", "program": "dft", "energy_above_hull_meV_per_atom": 61, "magnetic_order": "none"}, "notes_on_the_results": {"notes": ["Without the coupling, neither edge is a threefold level that lies clear of the other bands, so no split-off energy is given.", "The remaining notes are on the crystal's structure and ground state.", "The crystal lies 61 meV per atom above another structure of this formula, one from our own calculations in space group Cmcm."]}, "run_times": {"this_property": ["r²SCAN+SOC single point with band energies (12 atoms, 48 k-points, with a search for the band edges over many further k-points): 9 s on 16 vCPUs (AMD EPYC)."]}}